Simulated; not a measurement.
{"material": "AlN with As on 2.08% of the anion sites, stress-free", "wanted": "its permittivity, stiffness and piezoelectric constants", "series": ["Wurtzites with 1 As on anion sites, in a cell of 48 formula units, stress-free: the host changes", "AlN with n As on anion sites, in a cell of 48 formula units, stress-free: the number n changes"], "method": "Plane-wave PAW DFT in our DFT code, at 0 K, in a neutral periodic cell of 48 formula units, Al48N47As, with a smooth cutoff centred at 570 eV (510 in HSE06). Structures were searched with the learned potential PET-MAD, and relaxed on the forces of r²SCAN+rVV10. Vacancies and guest anions are on the lowest sites that a search of the stress-free phase found. The cell's a and c are relaxed, and it keeps its hexagonal shape. Values in r²SCAN, PBEsol, LDA and HSE06 are each relaxed again in that functional, on its own lattice. Gaps are between the last filled and the first empty level on four k-points that include Γ, after a search for lower electronic states. Optical permittivities and Born charges are by perturbation theory, on k-points that our DFT code refines. The ions' harmonic response, the stiffness and the Berry phases are by finite differences on the k-point (¼, ¼, ¼), and in HSE06 on those four points.", "definitions": "Permittivities are relative and at fixed strain, stiffnesses are at fixed field, and piezoelectric constants are the proper ones. All are those of one domain, with no part from moving walls, hopping defects or a change of phase. Axis 3 is c, from a cation to the anion that it bonds along c, and the tensors are averaged about it. d33f = e33/C33 and e31f = e31 − e33·C13/C33 are a clamped film's, kt² = e33²/(e33² + ε₀·ε33·C33), and the sound speed is the longitudinal one at open circuit. The effective polar frequency is that at which one vibration with all the Born charges' strength would give the ions' part of the permittivity. The shifts are means along axis 3, for a field or a strain along it, and linearity is tested only there. Coordinations are Hoppe's effective ones.", "known_errors": ["Mean errors of r²SCAN+rVV10 against measurements at room temperature, with marks that were set beforehand: undoped wurtzites' stiffness, 5% on 15 values (mark 10%); undoped wurtzites' piezoelectric constants, 17% on 6 values (mark 20%); undoped wurtzites' static permittivity, 8% on 5 values (mark 15%); AlScN's stiffness, 5% on 14 values (mark 10%) and 8% on 6 changes with doping (mark 50%); AlScN's piezoelectric constants e, 10% on 11 values (mark 20%) and 22% on 2 changes with doping (mark 50%); AlScN's piezoelectric constants d, 13% on 7 values (mark 30%); d33 in wurtzite alloys other than AlScN, 57% on 4 values (mark 30%), which misses; their gain in d33, 37% on 6 changes with doping (mark 50%); AlN alloys' coupling, 36% on 7 values (mark 30%) and 65% on 2 changes with doping (mark 50%), which misses; AlN alloys' sound speed, 6% on 5 values (mark 7%) and 20% on 3 changes with doping (mark 50%); AlN alloys' static permittivity, 19% on 8 values (mark 20%); wurtzites' optical permittivity, 12% on 11 values (mark 10%) and 37% on 5 changes with doping (mark 50%), which misses.", "For AlN and its alloys alone, the sizes were off by these amounts: static permittivity −35 to +15% (9 values); constants e −13 to +24% (14 values); constants d −22 to +28% (9 values); coupling −4 to +94% (7 values); stiffness −16 to +14% (19 values); optical permittivity −6 to −3% (3 values).", "Most alloys' measured values are films' or resonators', and laboratories differ by up to about half, so that error may not all be the method's. Strained films, GaN's piezoelectric constants and hosts other than AlN, GaN and ZnO weren't checked against measurements.", "Against denser k-meshes, in three alloys, the semilocal permittivities, stiffnesses and e33 moved by 0.2% at most, and the shears' e by under 2%.", "In 8 polar cells VASP, along our DFT code's patterns of shifts, differed on average by 12.6% in the ions' part of ε33, 1.2% in e33 and 0.3% in C33.", "In 12 nitride alloys, the standard deviation between two or three quasi-random arrangements was 0 to 8% in e33, 1 to 12% in d33f and 0 to 5% in ε33."], "phases": {"wurtzite": {"static_permittivity_33": {"r²SCAN+rVV10": 9.53, "r²SCAN": 9.54, "PBEsol": 10.25, "LDA": 9.98, "HSE06": 9.53}, "static_permittivity_11": {"r²SCAN+rVV10": 7.96, "r²SCAN": 7.98, "PBEsol": 8.5, "LDA": 8.3, "HSE06": 7.93}, "optical_permittivity_33": {"r²SCAN+rVV10": 4.52, "r²SCAN": 4.51, "PBEsol": 4.94, "LDA": 4.84, "HSE06": 4.45}, "optical_permittivity_11": {"r²SCAN+rVV10": 4.31, "r²SCAN": 4.3, "PBEsol": 4.69, "LDA": 4.59, "HSE06": 4.25}, "e33_C_per_m2": {"r²SCAN+rVV10": 1.52, "r²SCAN": 1.48, "PBEsol": 1.6, "LDA": 1.66, "HSE06": 1.54}, "e31_C_per_m2": {"r²SCAN+rVV10": -0.58, "r²SCAN": -0.56, "PBEsol": -0.62, "LDA": -0.65, "HSE06": -0.58}, "e15_C_per_m2": {"r²SCAN+rVV10": -0.31, "r²SCAN": -0.29, "PBEsol": -0.34, "LDA": -0.36, "HSE06": -0.32}, "d33_pm_per_V": {"r²SCAN+rVV10": 5.3, "r²SCAN": 5.1, "PBEsol": 6.2, "LDA": 6.2, "HSE06": 5.4}, "d31_pm_per_V": {"r²SCAN+rVV10": -2.1, "r²SCAN": -2.0, "PBEsol": -2.5, "LDA": -2.5, "HSE06": -2.2}, "d15_pm_per_V": {"r²SCAN+rVV10": -2.6, "r²SCAN": -2.5, "PBEsol": -3.2, "LDA": -3.2, "HSE06": -2.7}, "d33f_pm_per_V": {"r²SCAN+rVV10": 4.09, "r²SCAN": 3.97, "PBEsol": 4.68, "LDA": 4.64, "HSE06": 4.18}, "e31f_C_per_m2": {"r²SCAN+rVV10": -1.01, "r²SCAN": -0.97, "PBEsol": -1.11, "LDA": -1.15, "HSE06": -1.03}, "thickness_coupling_kt2_percent": {"r²SCAN+rVV10": 6.9, "r²SCAN": 6.5, "PBEsol": 7.6, "LDA": 8.0, "HSE06": 7.1}, "C33_GPa": {"r²SCAN+rVV10": 372, "r²SCAN": 372, "PBEsol": 343, "LDA": 359, "HSE06": 369}, "C11_GPa": {"r²SCAN+rVV10": 395, "r²SCAN": 394, "PBEsol": 365, "LDA": 383, "HSE06": 393}, "C12_GPa": {"r²SCAN+rVV10": 138, "r²SCAN": 135, "PBEsol": 134, "LDA": 141, "HSE06": 138}, "C13_GPa": {"r²SCAN+rVV10": 105, "r²SCAN": 103, "PBEsol": 104, "LDA": 110, "HSE06": 107}, "C44_GPa": {"r²SCAN+rVV10": 118, "r²SCAN": 119, "PBEsol": 107, "LDA": 111, "HSE06": 118}, "sound_speed_along_c_km_per_s": {"r²SCAN+rVV10": 10.96, "r²SCAN": 10.95, "PBEsol": 10.61, "LDA": 10.75, "HSE06": 10.93}, "gap_eV": {"r²SCAN+rVV10": 3.77, "r²SCAN": 3.79, "PBEsol": 3.05, "LDA": 3.29, "HSE06": 4.37}, "lattice_constants_A": {"r²SCAN+rVV10": [3.122, 5.003], "r²SCAN": [3.125, 5.009], "PBEsol": [3.131, 5.012], "LDA": [3.106, 4.974], "HSE06": [3.123, 4.998]}, "what_explains_them_in_r²SCAN+rVV10": {"c_over_a": 1.602, "mean_u": 0.3817, "least_and_most_buckling_of_a_column_A": [0.38, 0.62], "volume_per_cation_site_A3": 21.11, "density_g_per_cm3": 3.324, "by_element": {"Al": {"coordination": 3.9, "bond_A": 1.896, "bader_charge_e": 2.5, "born_charge_11_33_e": [2.54, 2.7], "shift_against_N_pm_per_MV_per_cm": 0.22, "shift_against_N_pm_per_percent_of_strain": 0.94}, "N": {"coordination": 4.0, "bond_A": 1.894, "bader_charge_e": -2.5, "born_charge_11_33_e": [-2.56, -2.72]}, "As": {"coordination": 4.0, "bond_A": 2.241, "bader_charge_e": -2.31, "born_charge_11_33_e": [-1.5, -1.84], "shift_against_N_pm_per_MV_per_cm": 0.15, "shift_against_N_pm_per_percent_of_strain": -0.22}}, "vacancies'_and_guest_anions'_sites": [{"what": "As", "bonded_sites": ["Al", "Al", "Al", "Al"]}], "effective_polar_frequency_11_33_per_cm": [668, 607], "ions'_part_of_the_permittivity_33": {"linear": 5.0, "between fields of ±1 MV/cm": 5.0}, "with_the_ions_clamped": {"e33_C_per_m2": -0.43, "C33_GPa": 462}, "ions'_part_of_e33_C_per_m2": {"linear": 1.95, "between strains of ±0.5%": 1.95}}}}, "changes": {"from": "AlN, stress-free", "the wurtzite phase's static permittivity along c": {"r²SCAN+rVV10": 0.38, "r²SCAN": 0.37, "PBEsol": 0.46, "LDA": 0.45, "HSE06": 0.38, "methods_agree_on_the_sign": "yes"}, "the wurtzite phase's e33, in C/m²": {"r²SCAN+rVV10": 0.01, "r²SCAN": 0.02, "PBEsol": 0.01, "LDA": 0.02, "HSE06": 0.01, "methods_agree_on_the_sign": "too close to tell"}, "the wurtzite phase's d33 with its plane clamped, in pm/V": {"r²SCAN+rVV10": 0.17, "r²SCAN": 0.16, "PBEsol": 0.2, "LDA": 0.21, "HSE06": 0.16, "methods_agree_on_the_sign": "yes"}, "the wurtzite phase's thickness coupling kt², in %": {"r²SCAN+rVV10": 0.1, "r²SCAN": 0.1, "PBEsol": 0.0, "LDA": 0.1, "HSE06": 0.0, "methods_agree_on_the_sign": "too close to tell"}, "the wurtzite phase's C33, in GPa": {"r²SCAN+rVV10": -12, "r²SCAN": -12, "PBEsol": -11, "LDA": -12, "HSE06": -12, "methods_agree_on_the_sign": "yes"}}, "r²SCAN+rVV10_structure_of_the_wurtzite_phase": {"cell_A": [[9.366, 0.0, 0.0], [0.0, 10.815, 0.0], [0.0, 0.0, 10.005]], "fractional_positions": {"Al": "0.9988 0.0005 0.9995; 0.1667 0.2505 0.0001; 0.0031 0.1654 0.2527; 0.1667 0.4167 0.2512; 0.0005 0.9996 0.5019; 0.1667 0.2499 0.5018; 0.9990 0.1679 0.7494; 0.1667 0.4168 0.7503; 0.0042 0.5043 0.0006; 0.1667 0.7530 0.0006; 0.0013 0.6669 0.2516; 0.1667 0.9172 0.2504; 0.0010 0.5007 0.5013; 0.1667 0.7508 0.5009; 0.0009 0.6670 0.7501; 0.1667 0.9176 0.7516; 0.3346 0.0004 0.9996; 0.4743 0.2641 0.0123; 0.3302 0.1654 0.2527; 0.4990 0.4208 0.2527; 0.3328 0.9996 0.5019; 0.4961 0.2523 0.4913; 0.3344 0.1679 0.7494; 0.4988 0.4160 0.7494; 0.3292 0.5044 0.0006; 0.4971 0.7442 0.0003; 0.3320 0.6669 0.2516; 0.4965 0.9136 0.2525; 0.3324 0.5008 0.5013; 0.4994 0.7489 0.5014; 0.3325 0.6671 0.7501; 0.5014 0.9158 0.7496; 0.6667 0.9713 0.0123; 0.8590 0.2641 0.0122; 0.6666 0.1664 0.2440; 0.8343 0.4207 0.2526; 0.6667 0.9954 0.4913; 0.8372 0.2523 0.4913; 0.6667 0.1666 0.7088; 0.8345 0.4160 0.7494; 0.6667 0.4985 0.9999; 0.8362 0.7442 0.0003; 0.6667 0.6663 0.2507; 0.8368 0.9136 0.2525; 0.6667 0.5009 0.5019; 0.8339 0.7489 0.5014; 0.6667 0.6658 0.7510; 0.8320 0.9158 0.7496", "N": "0.9998 0.0001 0.1905; 0.1667 0.2505 0.1908; 0.0027 0.1651 0.4407; 0.1667 0.4163 0.4414; 0.9992 0.0003 0.6926; 0.1667 0.2504 0.6913; 0.0058 0.1678 0.9407; 0.1667 0.4170 0.9415; 0.0015 0.5012 0.1912; 0.1667 0.7510 0.1915; 0.0009 0.6668 0.4417; 0.1667 0.9169 0.4414; 0.0009 0.5007 0.6911; 0.1667 0.7513 0.6911; 0.0037 0.6675 0.9404; 0.1667 0.9184 0.9416; 0.3335 0.0000 0.1905; 0.4942 0.2535 0.1998; 0.3306 0.1650 0.4407; 0.4997 0.4204 0.4407; 0.3341 0.0003 0.6926; 0.4949 0.2530 0.6793; 0.3276 0.1677 0.9407; 0.4938 0.4235 0.9412; 0.3318 0.5012 0.1912; 0.4991 0.7479 0.1911; 0.3324 0.6668 0.4417; 0.4966 0.9145 0.4407; 0.3324 0.5007 0.6911; 0.4999 0.7486 0.6914; 0.3296 0.6675 0.9404; 0.4965 0.9081 0.9412; 0.6667 0.9931 0.1998; 0.8391 0.2535 0.1998; 0.6667 0.1665 0.4399; 0.8336 0.4204 0.4407; 0.6667 0.9942 0.6794; 0.8385 0.2530 0.6793; 0.8395 0.4235 0.9412; 0.6667 0.4998 0.1906; 0.8342 0.7479 0.1911; 0.6667 0.6671 0.4414; 0.8367 0.9145 0.4407; 0.6667 0.4990 0.6925; 0.8334 0.7486 0.6914; 0.6667 0.6650 0.9417; 0.8368 0.9081 0.9412", "As": "0.6666 0.1655 0.9361"}}, "run_times": ["one phase's search with PET-MAD, and its r²SCAN+rVV10 relaxations in our DFT code, 2 runs (96 atoms): 327 to 469 s each on 8 vCPUs (AMD EPYC, Intel Xeon).", "r²SCAN+rVV10 relaxations and responses to fields and strains, for 1 phase, in our DFT code (96 atoms): 716 s on 16 vCPUs (AMD EPYC).", "the phases relaxed again in r²SCAN, in our DFT code, with steps from PET-MAD (96 atoms): 58 s on 8 vCPUs (AMD EPYC).", "r²SCAN relaxations and responses to fields and strains, for 1 phase, in our DFT code (96 atoms): 1,616 s on 16 vCPUs (Intel Xeon).", "the phases relaxed again in PBEsol, in our DFT code, with steps from PET-MAD (96 atoms): 55 s on 8 vCPUs (AMD EPYC).", "PBEsol relaxations and responses to fields and strains, for 1 phase, in our DFT code (96 atoms): 2,777 s on 16 vCPUs (Intel Xeon).", "the phases relaxed again in LDA, in our DFT code, with steps from PET-MAD (96 atoms): 39 s on 8 vCPUs (Intel Xeon).", "LDA relaxations and responses to fields and strains, for 1 phase, in our DFT code (96 atoms): 696 s on 16 vCPUs (Intel Xeon).", "HSE06 relaxations and responses to fields and strains, for 1 phase, in our DFT code (96 atoms): 4,181 s on 16 vCPUs (AMD EPYC)."]}